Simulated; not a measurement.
{"formula": "Fr3V2Br9", "space_group": "P6_3/mmc", "property": "a calculation that gave no result", "of": {"calculation": "the phonons' Boltzmann equation", "settings": {"functional": "r2SCAN+U", "temperature": 300, "grain": 100}}, "method": {"name": "the phonons' Boltzmann equation, for the crystal as relaxed in r²SCAN+U+rVV10 (U = 1 eV on V)", "program": "dft"}, "notes": ["The remaining notes are on the crystal's structure and ground state.", "Nearly all the compounds of Fr from which the hull is built are copies of like elements' compounds, so a missing competing phase is likelier than usual.", "In our tests on five chlorides and bromides, the gap in r²SCAN with a U was up to 1.5 eV too narrow.", "r²SCAN+U+rVV10 can choose the wrong magnetic order, or give one to a crystal that really has none."], "caution": "The crystal's structure or ground state is in some doubt; see the notes after the results.", "structure": {"cell": {"a": 7.624, "c": 18.725}, "sites": [["Fr", "2b", 0, 0, 0.25], ["Fr", "4f", "1/3", "2/3", 0.0802], ["V", "4f", "1/3", "2/3", 0.6573], ["Br", "6h", 0.5133, 0.0266, 0.25], ["Br", "12k", 0.1736, 0.3472, 0.5888]], "relaxed_in": "r²SCAN+U+rVV10 (U = 1 eV on V)", "starting_structure": "a guess, made by putting other elements into another crystal's structure, with its cell estimated from like compounds, by learned potentials and a fit to DFT's volumes"}, "ground_state": {"method": "r²SCAN+U+rVV10", "program": "dft", "energy_above_hull_meV_per_atom": 0, "magnetic_order": "ferromagnetic", "kind_of_order_is_decided_in_this_method": false}, "notes_on_the_results": {"notes": ["It was stopped before it finished.", "The remaining notes are on the crystal's structure and ground state.", "The magnetic order is undecided, since the lowest states are too close to rank with confidence.", "The gap depends on the order: in r²SCAN+U+rVV10 and on the same k-points, another state, with opposed spins and no net moment, has a gap that is 0.15 eV wider."]}, "run_times": {"this_calculation": ["Drawing of randomly displaced supercells: 2 s on 4 vCPUs (AMD EPYC).", "PBEsol+U single point, 2 runs (28 atoms, 18 k-points, spin-polarised): 37 to 43 s each on 4 vCPUs (AMD EPYC).", "PBEsol+U single point (28 atoms, 50 k-points, spin-polarised): 20 s on 16 vCPUs (AMD EPYC).", "PBEsol+U search for the lowest filling of the orbitals (28 atoms, 4 k-points, spin-polarised, light settings): 89 s on 4 vCPUs (AMD EPYC).", "r²SCAN+U+rVV10 single point, with its SCF unconverged, 6 runs (84 atoms, 3 k-points, spin-polarised): 23 to 41 min each on 16 vCPUs (AMD EPYC), summing to 3.4 h.", "r²SCAN+U+rVV10 single point, with its SCF unconverged, 33 runs (spin-polarised): from 21 min (84 atoms, 4 k-points) to 2.5 h (140 atoms, 2×2×2 k-mesh) on 32 vCPUs, summing to 25 h.", "r²SCAN+U+rVV10 single point, 11 runs (spin-polarised): from 17 min (140 atoms, 2 k-points) to 3.1 h (84 atoms, 12 k-points) on 32 vCPUs, summing to 11 h.", "r²SCAN+U+rVV10 single point, 2 runs (84 atoms, 3 k-points, spin-polarised): 13 to 25 min each on 16 vCPUs (AMD EPYC).", "PBEsol+U relaxation (28 atoms, 18 k-points, spin-polarised, 7 steps): 80 s on 16 vCPUs (AMD EPYC).", "PBEsol+U single point with band energies, 2 runs (28 atoms, 50 k-points, spin-polarised): 34 s (bands at 27 k-points) and 44 s (bands at 18 k-points) on 16 vCPUs (AMD EPYC).", "PBEsol+U DFPT permittivity and Born charges with their ground state (28 atoms, 32 k-points, 72-point k-mesh for the field's response in a reduced basis, spin-polarised): 6.5 min on 32 vCPUs (AMD EPYC).", "r²SCAN+U+rVV10 single point, out of memory (140 atoms, 2×2×2 k-mesh, spin-polarised): 36 s on 32 vCPUs (Intel Xeon).", "Together these used 1213 vCPU-hours."]}}